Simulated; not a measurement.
{"property": "binding energies and charge levels of a defect pair", "host": "In₀.₅Ga₀.₅As, with In and Ga in alternate (001) planes (the real alloy is mostly random)", "formula": "InGaAs2", "space_group": "P-4m2", "defect": "Be on a site of Ga next to Te on a site of As", "symbol": "Be_Ga–Te_As", "method": "The defects' values and the gaps are calculated by DFT, and not measured. The main ones are the hybrid HSE06's, with r²SCAN's beside them where those were obtained. The program is the DFT code, a plane-wave PAW code, at 420 eV, with one mean-value k-point in each supercell. In every functional the cell is held at r²SCAN's lattice, and the host's sites and the distances between them are r²SCAN's. At each charge r²SCAN relaxed many starts in the small cell (sites, bonds made or broken, spins and random moves), and the best of those in the main cell. HSE06 then relaxed the best few at the charges that might be stable, with further starts where a carrier might settle on one atom. In the main cell the lowest states' energies add r²SCAN's change from that k-point to a 2×2×2 mesh. Charged cells have Kumagai and Oba's correction (Phys. Rev. B 89, 195205), by our own code, with the static permittivity. Band edges are the perfect crystal's in the same functional, a hybrid's from a coarse mesh plus r²SCAN's change to a fine one, and they aren't shifted to the measured gap. As a check of the size, r²SCAN's lowest structures were relaxed again in the large cell. There is no spin–orbit coupling, dispersion term or vibrational energy. Each run's spin is collinear and fixed. Open shells with no net spin were tried only on dangling bonds in a covalent crystal, or where some moments had turned over by themselves. Holes on separate anions were mostly tried only with parallel spins, so their net spin is undecided.", "known_error": "Against 60 measured levels of pairs, most of them in Si and none a deep one in an oxide, this method's HSE06 missed by 0.09 eV on average and by at most 0.42, so close levels or spins may be in the wrong order, and 14 of the 60 came out metastable or at or beyond a band's edge. Against 18 measured binding energies HSE06 missed by 0.21 eV on average and by at most 0.74, nearly always binding too strongly. Other functionals' values weren't checked against measurements. Levels in wide-gap oxides and nitrides are probably less sure, since they move with the share of exact exchange. The large cell moved about 95% of r²SCAN's levels and bindings by 0.09 eV or less, though it tends to move a layered host's further. Searching 61 defects again, with three times the random moves, found a lower state in HSE06 for 5 of them, by 0.2 to 0.5 eV, and at 7 of 183 stable charges.", "definitions": "The two parts are nearest neighbours of their kinds of site, and an interstitial lies beside its partner or on an atom beside it. A binding energy is the separate parts' energy less the pair's, so it's positive where they attract. At a fixed charge the parts share it in the cheapest way that their counted states allow, which may leave a hole (h⁺) or an electron (e⁻) to the crystal. At a given Fermi level each has its own stable charge, and electrons come and go at that level. A neutral defect is the lowest of its neutral state and its charged ones with their carriers given to the crystal, at the band's edge or self-trapped. Each charge has the lowest sites, shape and spin that were found for it, so a level may join states on unlike sites. Levels are thermodynamic. Stable charges, structures and unlabelled values are HSE06's. A level at or just beyond an edge is of a localised state, and may lie inside the real gap, above all where HSE06's is too narrow. Another functional's values are for the same charges, from its own valence band, and may lie outside its own gap. They're left out where no such state was obtained in it, or its lowest isn't counted. A state isn't counted if a carrier has over 30% of its weight spread on the far half of the atoms, so shallow, hydrogen-like levels are missing, and such a donor or acceptor shows as charged across the gap. Nor is one in which the host breaks down at an extreme charge, by joining its anions with more holes than the parts bring or by further atoms leaving their sites, though most that have a milder charge's shape do count, as do most pairs with v_O at +2. Such states weren't searched in full. A state's energy is its cell's less the perfect cell's, with its electrons exchanged at the valence band's top and no reservoir for its atoms. Its nearest atoms are in Å from its middle. An atom's moment is the spin in its share of the cell, which can be a neighbour's dangling bond's. A small v is a vacancy.", "notes_with_values_in_HSE06_unless_they_name_another_method": [], "band_gap_eV": {"HSE06": 0.63, "r2SCAN": 0.29}, "binding_energies": {"at_fixed_charge": [{"reaction": "Be_Ga(-1) + Te_As(+1) → Be_Ga–Te_As(0)", "binding_eV": {"HSE06": 0.44, "r2SCAN": 0.42, "r2SCAN_in_the_large_cell": 0.42}}], "by_fermi_level_in_HSE06": [{"fermi_level": "the valence band's top", "reaction": "Be_Ga(-1) + Te_As(+1) → Be_Ga–Te_As(0)", "binding_eV": {"HSE06": 0.44}}, {"fermi_level": "mid-gap", "reaction": "Be_Ga(-1) + Te_As(+1) → Be_Ga–Te_As(0)", "binding_eV": {"HSE06": 0.44}}, {"fermi_level": "the conduction band's bottom", "reaction": "Be_Ga(-1) + Te_As(+1) → Be_Ga–Te_As(0)", "binding_eV": {"HSE06": 0.44}}], "between_neutral_defects_in_HSE06": {"binding_eV": {"HSE06": 1.07}, "with_their_carriers_in_the_crystal": ["Be_Ga(-1)", "Te_As(+1)"]}, "further_apart_in_r2SCAN": {"charge": 0, "about": "Some pairings beyond nearest neighbours, on the nearest pair's kinds of site, each relaxed once at its spin, with no search. A negative energy means that it's bound more strongly.", "pairings": [{"sites_apart_Å": 4.84, "energy_above_the_nearest_pair_eV": {"r2SCAN": 0.19}}, {"sites_apart_Å": 5.01, "energy_above_the_nearest_pair_eV": {"r2SCAN": 0.19}}]}}, "stable_charges_in_HSE06": [0], "charge_transition_levels": [], "parts_alone": {"Be_Ga": {"stable_charges_in_HSE06": [-1], "charge_transition_levels": []}, "Te_As": {"stable_charges_in_HSE06": [1], "charge_transition_levels": []}}, "states": [{"method": "HSE06, with r²SCAN's change to the finer mesh in its energy", "charge": 0, "stable_for_fermi_levels_eV": [0.0, 0.63], "net_spin_μB": 0, "structure": "One Be lies on a 4-fold site of Ga, with 3 As at 2.28 to 2.29 Å and 1 Te at 2.55 Å. One Te lies on a 4-fold site of As, with 1 Be at 2.55 Å, 1 Ga at 2.72 Å and 2 In at 2.83 Å. Those two atoms are 2.55 Å apart.", "energy_eV": {"HSE06": 1563.705}, "of_which_Kumagai_Oba_correction_eV": 0, "nearest_atoms": ["Be 1.07 0.00 0.70", "Te -1.07 0.00 -0.70", "As 2.89 0.01 -0.67", "As 0.92 -1.95 1.90", "As 0.92 1.95 1.89", "Ga -3.40 0.00 0.71", "In -1.17 -2.21 -2.46", "In -1.17 2.22 -2.46"]}], "search": {"charges_tried": [-2, -1, 0, 1, 2], "r2SCAN_relaxations_in_the_small_cell": 223, "r2SCAN_relaxations_in_the_main_cell": 15, "HSE06_relaxations": 1}, "host_crystal": {"lattice": "relaxed in r²SCAN", "primitive_cell_Å": ["4.1527 0.0000 0.0000", "0.0000 4.1527 0.0000", "0.0000 0.0000 5.9236"], "atoms_Å": ["In 0.0000 0.0000 0.0000", "Ga 2.0764 2.0764 2.9618", "As 0.0000 2.0764 1.5987", "As 2.0764 0.0000 4.3249"], "static_permittivity_in_r2SCAN_xx_yy_zz": [13.7, 13.7, 13.3], "supercells": {"small": {"atoms": 64, "nearest_image_Å": 11.7}, "main": {"atoms": 216, "nearest_image_Å": 17.6, "matrix": [[3, -3, 0], [3, 3, 0], [0, 0, 3]], "k_point": [0.23, -0.23, -0.25]}, "large": {"atoms": 408, "nearest_image_Å": 24.2}}}, "run_times": ["search of many r²SCAN relaxations, four at a time, in the small cell, 9 runs (64 atoms): 955 to 2,707 s each on 16 vCPUs (AMD EPYC).", "r²SCAN relaxation, in the main cell, 18 runs: 7 to 23 s each on one H100.", "HSE06 band edges, in the primitive cell (4 atoms): 13 s on 32 vCPUs (AMD EPYC).", "r²SCAN band edges, in the primitive cell, 2 runs (4 atoms): 5 to 14 s each on 32 vCPUs (AMD EPYC).", "HSE06 relaxation, in the main cell, 2 runs: 20 to 21 s each on one H100.", "r²SCAN single point, in the main cell on 2×2×2 k-points, 7 runs: 12 to 13 s each on one H100.", "r²SCAN single point, in the main cell: 6 s on one H100.", "r²SCAN relaxation, in the large cell, 2 runs: 15 to 19 s each on one H100."]}